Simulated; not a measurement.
{"material": "amorphous SiO₂/largely crystalline HfO₂ with an oxide layer of 50% In and 50% La, at 10.9×10¹⁴ cations/cm²", "family": "thinner and thicker dipole layers between amorphous silica and largely crystalline hafnia", "design": {"dopant": "In", "codopant": "La", "share": 50, "cations": 12}, "added_cations_1e14_per_cm2": {"In": 5.44, "La": 5.44}, "method": "Learned potentials made this structure. NEP89 quenched the two films, and PET-MAD relaxed them, and then, with every mass set to 25 u, melted the middle of the stack at 5000 K, held it at 3200 K for 4.5 ps, cooled it to 1400 K in 9 ps and then to 100 K, and relaxed it. r²SCAN at 500 eV (PAW, Γ point, dipole correction) then relaxed it for up to 12 steps, towards 0.12 eV/Å. Atoms tagged 0 stayed where the potentials put them, and those tagged 2 moved as one body. The undoped stacks' and crystalline oxides' values were calculated beforehand in the DFT code, with the same PAW files. A threshold shift is the vacuum step of a blank, which is the same stack with a layer of HfO₂, less this stack's. The blank's layer has as many cations as this one. What HSE06 adds to the blank is taken from a blank with eight. No cell was tested for whether bonds still join the silica to the hafnia.", "check_against_measurements": "At this dose the method failed its check. With La, Al and Y, mean shifts from the blank were 0.37 V off, where predicting no shift gives 0.29, though the three came out in the measured order. From the stack with no layer, which wasn't the check's zero, they were 0.20 V off. The measured values were interpolated or scaled from other doses, and the other elements and quantities are unchecked at this one. No measured shift was compared for In. Measured with La alone, in other stacks: −55 mV for each 10¹⁴/cm² (Suarez-Segovia et al., IEEE Electron Device Letters), and −0.35 V from a cap of unknown dose (Sato et al., VLSI Symposium 2008).", "limits": "There is no silicon channel, gate metal or fixed charge, and the layer was put at the interface by hand. The potentials have no explicit long-range electrostatics. PET-MAD's energies favour large dipoles more than r²SCAN's do, so it probably exaggerates differences between layers. The slab's free faces can set its gap. The melt's height is fixed by an assumed volume for each oxide, which the added thickness mostly repeats.", "note": "This is one small glass. Its step scatters from glass to glass by 0.6 to 1.2 V, depending on the layer, so only the mean of many is a prediction. A state's shares are as the DFT code divides it among the atoms, and another division would give other shares.", "zero_of_the_shifts": "The blank only adds HfO₂ to HfO₂, which should shift nothing, yet its vacuum step lies 0.41 ± 0.05 V from that of the stack with no layer, for an unknown cause. So the zero of these shifts is unsure by about that much, and those from the blank were mostly more negative than the measured ones.", "threshold_shift_of_all_cells_V": {"mean": -0.712, "standard_error": 0.066, "cells": 126, "mean_from_the_stack_with_no_layer": -0.309}, "r2SCAN": {"vacuum_step_hafnia_less_silica_eV": -1.263, "slab_gap_eV": 2.945, "highest_filled_state_shares": {"O": 0.93, "Si": 0.0, "Hf": 0.02, "In": 0.01, "La": 0.04}, "lowest_empty_state_shares": {"O": 0.53, "Si": 0.05, "Hf": 0.01, "In": 0.39, "La": 0.02}, "threshold_shift_V": -0.668, "largest_force_left_eV_per_angstrom": 0.1, "dopants": {"In": {"effective_coordination_number": 4.23, "oxygen_bond_angstrom": 2.091, "share_of_its_oxygens_on_Si": 0.5, "share_of_its_oxygens_on_Hf": 0.36}, "La": {"effective_coordination_number": 5.55, "oxygen_bond_angstrom": 2.44, "share_of_its_oxygens_on_Si": 0.27, "share_of_its_oxygens_on_Hf": 0.54}}, "Si_O_Si_bridges": 41, "oxygens_on_one_Si": 14, "O_O_bonds": 0}, "structure_from_the_learned_potentials": {"cell_angstrom": [10.5, 10.5, 30.0], "elements": "O O O Si O Si O Si O O O Si Si O Si O Si O O Si O O O Si Si O O O Si Si O Si O Si O Si O Si O Si O O Si O Si O O O O Si O O O O O O O O O O Si O Si O Si O O O O O Si O O O O O Hf O Hf Hf Hf Hf O O O O Hf O O Hf O O Hf O O Hf O O Hf O O O Hf O O O O Hf O Hf Hf O O O Hf O Hf O Hf O Hf O O Hf O O O O O O O O O O Hf Hf O Hf O Hf O O Hf O O O In O O O O O O O O La In O O In O In O La La In In O O La La O O La", "tags": "000101100101110000010110110111000110101010011011010010101100001101010001111121112211212122222212221121112121221222111212111222212112112122122112111111111111111111111111111111", "positions_angstrom": [[5.747, 2.725, 7.37], [1.735, 3.892, 5.401], [0.318, 4.396, 7.548], [6.241, 3.113, 8.864], [6.294, 5.914, 7.23], [7.278, 2.544, 11.482], [0.905, 1.717, 11.91], [0.259, 4.372, 5.92], [9.318, 0.576, 5.139], [7.236, 4.161, 11.514], [5.131, 6.697, 5.134], [9.573, 8.683, 11.019], [0.91, 4.854, 9.006], [2.898, 10.368, 12.196], [8.843, 1.992, 5.8], [10.344, 5.91, 5.517], [7.461, 5.685, 8.332], [9.013, 8.357, 5.779], [1.593, 8.544, 7.503], [6.442, 8.859, 10.96], [6.5, 4.325, 5.179], [5.522, 9.012, 9.64], [9.897, 10.042, 11.871], [5.953, 2.95, 5.781], [1.432, 8.024, 9.021], [5.599, 7.733, 11.894], [3.918, 0.04, 8.366], [10.41, 4.497, 10.2], [0.393, 3.516, 16.662], [4.169, 8.949, 8.742], [9.634, 3.344, 5.31], [9.035, 6.769, 5.981], [1.346, 0.962, 8.172], [2.558, 1.44, 12.191], [7.583, 0.48, 14.508], [6.416, 5.857, 5.6], [0.182, 8.692, 9.798], [2.049, 9.017, 6.021], [6.739, 2.04, 10.008], [10.226, 0.905, 8.203], [5.796, 9.116, 17.424], [4.352, 7.884, 7.473], [3.193, 3.701, 6.129], [1.23, 6.441, 8.963], [3.572, 3.752, 10.365], [0.735, 9.336, 5.163], [2.909, 8.407, 9.652], [3.799, 4.8, 11.616], [9.304, 1.963, 7.369], [6.422, 0.553, 13.443], [8.743, 6.346, 7.554], [9.842, 10.011, 7.476], [2.809, 2.332, 13.526], [4.4, 3.028, 5.216], [7.318, 6.294, 9.843], [3.531, 5.275, 6.61], [4.955, 3.851, 9.524], [3.29, 2.251, 10.944], [7.236, 1.981, 5.464], [2.794, 10.474, 6.128], [9.833, 9.723, 5.876], [7.792, 6.409, 5.026], [10.012, 1.067, 11.345], [8.745, 1.963, 11.842], [3.943, 6.858, 6.236], [9.849, 1.058, 9.744], [7.516, 4.09, 8.649], [9.681, 7.318, 11.823], [2.828, 7.73, 5.423], [3.059, 2.506, 7.251], [2.815, 0.906, 7.481], [5.004, 0.24, 14.192], [4.091, 10.489, 19.204], [4.043, 7.94, 19.307], [10.192, 7.448, 18.981], [9.102, 0.223, 21.021], [0.417, 5.604, 24.544], [6.338, 5.346, 13.905], [9.161, 4.04, 19.644], [0.458, 1.121, 20.962], [2.168, 8.269, 23.439], [7.416, 5.605, 24.544], [0.495, 9.955, 19.633], [7.411, 3.497, 15.711], [7.418, 6.857, 22.96], [5.715, 0.206, 21.132], [9.166, 8.268, 23.442], [5.698, 8.01, 21.291], [7.415, 4.133, 23.156], [5.664, 3.017, 23.446], [0.416, 9.383, 23.156], [9.165, 4.457, 24.971], [7.418, 0.352, 24.55], [7.414, 1.606, 22.968], [9.242, 9.975, 17.558], [0.417, 0.352, 24.55], [5.671, 9.705, 24.971], [2.167, 4.455, 24.973], [3.472, 6.452, 15.853], [0.403, 2.179, 19.248], [7.419, 9.386, 23.153], [5.7, 5.502, 20.793], [7.384, 6.583, 20.803], [7.372, 7.972, 19.281], [5.662, 1.649, 24.922], [5.696, 2.73, 21.235], [2.165, 6.897, 24.911], [0.192, 6.691, 20.819], [5.666, 6.9, 24.914], [3.915, 5.605, 24.542], [4.042, 1.386, 20.864], [3.913, 4.132, 23.154], [9.164, 9.704, 24.974], [9.168, 1.647, 24.922], [2.101, 3.62, 19.38], [9.142, 8.026, 21.288], [5.736, 9.319, 19.594], [2.164, 1.645, 24.924], [9.024, 9.308, 19.477], [5.664, 4.459, 24.968], [2.459, 9.296, 19.514], [7.659, 2.682, 19.152], [3.93, 8.126, 14.848], [2.164, 3.014, 23.449], [0.416, 6.856, 22.958], [3.917, 6.857, 22.958], [2.169, 9.703, 24.969], [1.862, 6.77, 16.851], [9.169, 6.898, 24.916], [9.194, 2.748, 21.298], [9.92, 4.376, 17.698], [0.416, 1.605, 22.967], [2.354, 0.128, 21.068], [2.132, 2.7, 21.284], [9.164, 3.017, 23.448], [4.029, 6.635, 20.825], [3.914, 1.606, 22.966], [5.669, 8.269, 23.44], [9.027, 5.453, 21.145], [3.919, 0.352, 24.549], [3.921, 9.385, 23.155], [7.639, 5.381, 19.011], [7.416, 1.445, 20.817], [0.416, 4.132, 23.156], [5.017, 5.626, 16.869], [1.866, 3.435, 17.34], [8.451, 4.88, 14.619], [6.282, 10.074, 12.09], [0.635, 4.925, 19.978], [3.354, 5.168, 19.678], [10.238, 2.038, 16.413], [2.071, 7.707, 21.067], [7.992, 8.854, 10.546], [3.805, 2.532, 19.228], [3.194, 5.05, 14.574], [5.58, 3.998, 18.923], [8.929, 5.518, 11.146], [8.762, 6.547, 15.952], [2.144, 9.92, 17.558], [5.714, 5.609, 11.939], [6.304, 2.067, 12.739], [10.424, 6.423, 17.145], [0.318, 4.394, 15.313], [5.155, 3.483, 14.85], [7.748, 1.365, 16.694], [0.481, 0.581, 17.649], [4.237, 9.108, 13.06], [9.634, 4.768, 12.982], [5.383, 1.939, 16.638], [4.231, 10.455, 16.514], [1.396, 4.24, 13.218], [2.335, 4.164, 9.414], [7.333, 0.069, 19.232], [6.874, 7.06, 17.109]]}, "structure_after_r2SCAN": {"cell_angstrom": [10.5, 10.5, 30.0], "elements": "O O O Si O Si O Si O O O Si Si O Si O Si O O Si O O O Si Si O O O Si Si O Si O Si O Si O Si O Si O O Si O Si O O O O Si O O O O O O O O O O Si O Si O Si O O O O O Si O O O O O Hf O Hf Hf Hf Hf O O O O Hf O O Hf O O Hf O O Hf O O Hf O O O Hf O O O O Hf O Hf Hf O O O Hf O Hf O Hf O Hf O O Hf O O O O O O O O O O Hf Hf O Hf O Hf O O Hf O O O In O O O O O O O O La In O O In O In O La La In In O O La La O O La", "tags": "000101100101110000010110110111000110101010011011010010101100001101010001111121112211212122222212221121112121221222111212111222212112112122122112111111111111111111111111111111", "positions_angstrom": [[5.747, 2.725, 7.37], [1.735, 3.892, 5.401], [0.318, 4.396, 7.548], [6.238, 3.112, 8.852], [6.294, 5.914, 7.23], [7.19, 2.522, 11.428], [0.814, 1.738, 11.826], [0.259, 4.372, 5.92], [9.318, 0.576, 5.139], [7.128, 4.134, 11.431], [5.131, 6.697, 5.134], [9.6, 8.676, 10.981], [0.926, 4.879, 8.98], [2.73, 10.351, 11.961], [8.843, 1.992, 5.8], [10.344, 5.91, 5.517], [7.461, 5.685, 8.332], [9.013, 8.357, 5.779], [1.593, 8.544, 7.503], [6.482, 8.871, 10.808], [6.5, 4.325, 5.179], [5.616, 9.002, 9.459], [9.837, 10.027, 11.875], [5.953, 2.95, 5.781], [1.468, 8.043, 9.028], [5.57, 7.784, 11.725], [3.918, 0.04, 8.366], [10.466, 4.519, 10.213], [-0.003, 3.326, 16.248], [4.195, 8.956, 8.707], [9.634, 3.344, 5.31], [9.035, 6.769, 5.981], [1.346, 0.962, 8.172], [2.473, 1.427, 12.05], [7.421, 0.303, 14.262], [6.416, 5.857, 5.6], [0.255, 8.759, 9.808], [2.049, 9.017, 6.021], [6.713, 1.999, 9.939], [10.226, 0.905, 8.203], [5.33, 9.014, 16.916], [4.352, 7.884, 7.473], [3.193, 3.701, 6.129], [1.214, 6.469, 8.962], [3.55, 3.756, 10.288], [0.735, 9.336, 5.163], [2.964, 8.388, 9.651], [3.751, 4.79, 11.534], [9.304, 1.963, 7.369], [6.277, 0.47, 13.204], [8.743, 6.346, 7.554], [9.842, 10.011, 7.476], [2.753, 2.277, 13.397], [4.4, 3.028, 5.216], [7.243, 6.302, 9.822], [3.531, 5.275, 6.61], [4.955, 3.868, 9.487], [3.21, 2.255, 10.819], [7.236, 1.981, 5.464], [2.794, 10.474, 6.128], [9.833, 9.723, 5.876], [7.792, 6.409, 5.026], [9.916, 1.045, 11.326], [8.655, 1.944, 11.814], [3.943, 6.858, 6.236], [9.793, 1.025, 9.726], [7.516, 4.09, 8.649], [9.737, 7.285, 11.73], [2.828, 7.73, 5.423], [3.059, 2.506, 7.251], [2.815, 0.906, 7.481], [4.849, 0.057, 13.864], [3.615, 10.277, 18.695], [3.586, 7.727, 18.777], [9.736, 7.262, 18.527], [8.639, 0.013, 20.516], [-0.062, 5.38, 24.031], [6.131, 5.469, 13.747], [8.697, 3.858, 19.176], [-0.003, 0.903, 20.451], [1.689, 8.044, 22.926], [6.937, 5.381, 24.031], [0.035, 9.752, 19.118], [7.068, 3.345, 15.35], [6.938, 6.633, 22.447], [5.244, -0.011, 20.62], [8.687, 8.044, 22.929], [5.232, 7.808, 20.774], [6.936, 3.909, 22.643], [5.184, 2.793, 22.933], [-0.064, 9.159, 22.643], [8.686, 4.233, 24.458], [6.939, 0.128, 24.037], [6.935, 1.382, 22.455], [8.797, 9.779, 17.075], [-0.063, 0.127, 24.037], [5.192, 9.481, 24.458], [1.687, 4.23, 24.46], [3.078, 6.432, 15.578], [-0.058, 1.966, 18.741], [6.94, 9.162, 22.64], [5.237, 5.315, 20.293], [6.926, 6.382, 20.275], [6.904, 7.779, 18.74], [5.182, 1.425, 24.409], [5.225, 2.513, 20.736], [1.685, 6.673, 24.398], [-0.271, 6.487, 20.334], [5.187, 6.676, 24.4], [3.436, 5.38, 24.029], [3.574, 1.161, 20.357], [3.434, 3.907, 22.64], [8.685, 9.479, 24.461], [8.689, 1.423, 24.409], [1.648, 3.416, 18.926], [8.657, 7.823, 20.783], [5.269, 9.114, 19.077], [1.684, 1.42, 24.411], [8.559, 9.108, 18.983], [5.184, 4.235, 24.455], [1.986, 9.068, 18.984], [7.207, 2.489, 18.674], [3.561, 8.059, 14.521], [1.685, 2.79, 22.936], [-0.063, 6.632, 22.445], [3.437, 6.633, 22.445], [1.69, 9.478, 24.456], [1.491, 6.695, 16.618], [8.69, 6.674, 24.403], [8.724, 2.534, 20.801], [9.491, 4.167, 17.258], [-0.063, 1.38, 22.454], [1.888, -0.099, 20.546], [1.648, 2.472, 20.789], [8.685, 2.792, 22.934], [3.568, 6.439, 20.313], [3.434, 1.381, 22.453], [5.19, 8.044, 22.926], [8.567, 5.256, 20.675], [3.439, 0.128, 24.036], [3.442, 9.16, 22.642], [7.203, 5.184, 18.532], [6.946, 1.239, 20.32], [-0.063, 3.907, 22.643], [4.638, 5.488, 16.451], [1.472, 3.22, 16.898], [8.145, 4.736, 14.342], [6.327, 10.155, 11.784], [0.181, 4.726, 19.51], [2.894, 4.959, 19.198], [9.851, 1.872, 15.906], [1.611, 7.505, 20.566], [8.044, 8.782, 10.436], [3.338, 2.32, 18.746], [2.803, 5.074, 14.273], [5.125, 3.816, 18.427], [8.868, 5.536, 11.016], [8.447, 6.458, 15.538], [1.698, 9.725, 17.033], [5.654, 5.651, 11.755], [6.153, 2.036, 12.616], [10.063, 6.224, 16.734], [-0.009, 4.319, 14.982], [4.804, 3.506, 14.545], [7.341, 1.231, 16.38], [0.034, 0.365, 17.119], [4.011, 8.988, 12.759], [9.415, 4.707, 12.777], [4.964, 1.929, 16.285], [3.776, 10.461, 16.119], [1.135, 4.202, 12.912], [2.357, 4.196, 9.305], [6.868, -0.119, 18.733], [6.475, 6.993, 16.482]]}, "run_times": ["melt and quench of 2 cells with the learned potential PET-MAD, 64 runs (174 atoms): 2,218 to 4,965 s each on 4 vCPUs (AMD EPYC, Intel Xeon).", "r²SCAN relaxation, 128 runs (174 atoms): 149 to 1,180 s each on 16 vCPUs (AMD EPYC, Intel Xeon).", "HSE06 single point, 4 runs (174 atoms): 470 to 795 s each on 16 vCPUs (AMD EPYC, Intel Xeon)."]}